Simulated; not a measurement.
{"step": "CCHCC* → CCHC* + C*", "face": "Rh(211)", "about": "Part of a network of reactions for the thermal atomic layer deposition of Rh on itself. The slab was cut from the crystal at rev-vdW-DF2's lattice (a = 3.811 Å), and is 8.4 Å thick, with its lowest 50% of atoms held. It has (111) terraces three atoms wide, between (100) steps. In rev-vdW-DF2's tests of this slab with Cl, CO and an adatom, a finer k-mesh than the energies' moved an energy of adsorption by up to 0.02 eV (1.3%), a wider cell (where the site was the same) by 0.006 eV (0.4%), and more held layers by 0.03 eV (1.7%), where the percentages are of those energies' mean size. The clean slab has no moment in rev-vdW-DF2, but r²SCAN+rVV10 has a magnetic state that is 2 meV an atom lower, which isn't used.", "method": "Plane-wave PAW DFT in our DFT code. rev-vdW-DF2 made the structures and vibrations, from starts that learned potentials proposed, and r²SCAN+rVV10, optB88-vdW and RPBE are single points on those structures. optB88-vdW is close kin to rev-vdW-DF2, so their agreement shows little, and RPBE has no dispersion, so it binds large fragments too weakly. A star marks what is adsorbed. Each fragment is alone in its cell on a clean face, where a film that grows is crowded and rough. Energies are electronic, with no zero-point energy unless they say so. The slab is Rh72, with its lowest 36 atoms held, in a cell of 1.07 nm² by 25 Å, with a dipole correction. Its k-mesh is 2×2 shifted for structures and 3×3 for energies, which are extrapolated from a Gaussian smearing of 0.2 eV. Each energy had a search for lower electronic states. rev-vdW-DF2's also tested for a magnet, and the other methods have spin only where it found one. Wavenumbers are with the slab held still, so by the reduced mass the stretch of a bond to one of its atoms is too low, by up to about half where that atom is much the lighter. Reactants and products are each at their lowest found, and apart, from runs that aren't among those timed here. Atoms count as bonded within 1.22 times the sum of their covalent radii plus 0.1 Å, and hollows of different stacking aren't told apart.", "search": "The learned potential PET-MAD began 18 scans and 40 guesses with the bonds half made, and refined the lowest, which it also tried at 24 other places. Another learned potential climbed from 32 copies of the lowest tops. DFT tried 2 of the lowest paths, and a lower one may exist. Moves between sites and conformers are taken to be faster than the step. One calculator jumped between all these structures, which is the likely cause of any warning on its trajectory's energy.", "known_errors": ["Against 15 barriers of small molecules on Ru, Rh, Ir and NiAl, derived from measurements (three are those of functionals that match molecular beams, one of them RPBE), the mean absolute error was 0.41 eV (46% of the mean size) in rev-vdW-DF2, 0.50 (55%) in r²SCAN+rVV10, 0.35 (39%) in optB88-vdW and 0.16 (18%) in RPBE. On average rev-vdW-DF2 put the 7 from the gas 0.56 eV (77%) too low, the 5 splittings on the surface 0.29 eV (31%) too low and the 3 recombinations 0.28 eV (22%) too high. In rev-vdW-DF2, 29 differences between them of over 0.2 eV (0.87 on average) were 58% off, and 86% had the right sign. So rev-vdW-DF2 missed our pass mark (0.2 eV and 25%, with differences under 50% off and 85% right in sign). RPBE met it. Trends between faces are barely tested. No measured case had a halogen, a precursor or a large ligand, or was on Mo or a silicide.", "A random 162 steps were searched again on PET-MAD alone, about three times as hard and from another seed. In rev-vdW-DF2 its top was over 0.1 eV lower (about 14% of a typical barrier) in 24, and that much higher in 11. Only 10 of the lower ones were converged saddles that lead to the products, and those were at most 0.5 eV lower.", "As a test of the program alone, VASP made r²SCAN+rVV10 single points on the same structures for 1099 steps of smaller fragments without spin. Its barriers differed from our DFT code's by a mean 0.004 eV (0.6% of their mean size), and by at most 0.03."], "outcome": "The top is a saddle that was converged on DFT's forces, with a negative curvature along its mode. DFT relaxations from its two sides gave the structures before and after it. Those could stop at 0.05 eV/Å, so either may be a shelf and no true minimum.", "top_above_the_reactants_eV": {"rev-vdW-DF2": 0.91, "r²SCAN+rVV10": 0.92, "optB88-vdW": 0.94, "RPBE": 0.88, "range": "0.06 eV, 7% of their mean size (0.03 eV without RPBE)"}, "reaction_energy_eV": {"rev-vdW-DF2": -0.58, "r²SCAN+rVV10": -0.74, "optB88-vdW": -0.57, "RPBE": -0.64, "range": "0.17 eV, 27% of their mean size (0.17 eV without RPBE)", "signs": "agree"}, "rates": {"about": "By transition-state theory, at kT/h over the highest in free energy of the top and the two sides, with no tunnelling, diffusion or count of equivalent paths. Where two fragments meet, a constant is per site, and is to be multiplied by both coverages. The adsorbate's atoms vibrate harmonically on a rigid slab, with imaginary modes and those under 50 cm⁻¹ raised to that, which understates the entropy of what is loosely bound.", "°C": [200, 300, 400], "forward": {"rev-vdW-DF2_zero_point_change_to_the_top_eV": -0.05, "rev-vdW-DF2_prefactor_over_the_top_at_300_°C_per_s": "9.3e+12", "log10_rate_constant_per_s": {"rev-vdW-DF2": [3.8, 5.4, 6.6], "r²SCAN+rVV10": [3.6, 5.3, 6.5], "optB88-vdW": [3.4, 5.2, 6.4], "RPBE": [4.0, 5.7, 6.8], "range": [0.6, 0.5, 0.4], "range_without_RPBE": [0.4, 0.2, 0.2]}}, "backward": {"rev-vdW-DF2_zero_point_change_to_the_top_eV": -0.04, "rev-vdW-DF2_prefactor_over_the_top_at_300_°C_per_s": "9.0e+12", "log10_rate_constant_per_s": {"rev-vdW-DF2": [-2.5, 0.2, 2.2], "r²SCAN+rVV10": [-4.4, -1.3, 0.8], "optB88-vdW": [-2.7, 0.1, 2.0], "RPBE": [-2.8, 0.0, 2.0], "range": [1.9, 1.5, 1.4], "range_without_RPBE": [1.9, 1.5, 1.4]}}}, "in_rev-vdW-DF2": {"apart": {"CCHCC*": "C to 4 Rh (×2); C to 2 Rh; C to 1 Rh", "C*": "C to 5 Rh", "CCHC*": "C to 3 Rh (×2); C to 1 Rh"}, "along_the_path": {"before": {"eV_against_the_top_on_the_structures_mesh": -0.9, "parting_C1–C2_Å": 1.43, "bonded": "C to 4 Rh (×2); C to 2 Rh; C to 1 Rh"}, "top": {"eV_against_the_top_on_the_structures_mesh": 0.0, "parting_C1–C2_Å": 1.96, "bonded": "C to 4 Rh (×2); C to 3 Rh; C to 1 Rh"}, "after": {"eV_against_the_top_on_the_structures_mesh": -1.0, "parting_C1–C2_Å": 2.95, "bonded": "C to 5 Rh; C to 3 Rh; C to 1 Rh; C to 4 Rh"}}, "at_the_top": {"bonds_to_the_slab_Å": {"C1–Rh(s)": [2.02, 2.02, 2.05, 2.12], "C2–Rh(s)": [1.96, 2.08, 2.29], "C3–Rh(s)": [2.24], "C5–Rh(s)": [2.02, 2.08, 2.12, 2.41]}, "own_bonds_Å": {"C2–C3": 1.45, "C3–H4": 1.1, "C3–C5": 1.48}, "bader_charge_e": -1.0, "bader_charges_e": {"C1": -0.42, "C2": -0.27, "C3": -0.05, "H4": 0.09, "C5": -0.36}, "work_function_eV": {"clean": 5.15, "with_it": 5.06}, "d_band_centre_of_the_bonded_atoms_when_clean_eV": -1.77, "largest_move_of_a_slab_atom_Å": 0.17, "wavenumbers_cm-1": "560i 266 312 330 377 381 400 441 484 600 736 1007 1095 1182 3024", "structure_Å": "C1 0.00 0.00 0.02; C2 1.85 0.54 0.36; C3 2.65 -0.52 0.94; H4 3.15 -0.47 1.91; C5 2.26 -1.78 0.28; Rh(s) 1.47 -0.34 -1.48; Rh(s) -0.60 1.37 -1.33; Rh(s) -1.98 -0.37 0.07; Rh(s) 0.17 -2.05 0.07; Rh(s) 3.94 0.49 -0.58; Rh(s) 1.83 2.27 -0.56; Rh(s) 3.56 -2.05 -1.32; Rh(s) 2.18 -3.79 0.06"}}, "run_times": ["a search for a fragment's poses with the learned potential PET-MAD (77 atoms): 342 s on 16 vCPUs (AMD EPYC).", "a search for a step's saddles with the learned potential PET-MAD (77 atoms): 1,256 s on 16 vCPUs (Intel Xeon).", "rev-vdW-DF2 search for a saddle and its ends in our DFT code, with the learned potential PET-MAD choosing the steps (77 atoms): 1,574 s on 16 vCPUs (Intel Xeon).", "rev-vdW-DF2 relaxation of a slab in our DFT code (72 atoms): 34 s on 16 vCPUs (AMD EPYC).", "rev-vdW-DF2 single point on a slab in our DFT code, with a search for lower electronic states, 3 runs (72 to 77 atoms): 25 to 1,187 s each on 16 vCPUs (AMD EPYC, Intel Xeon).", "r²SCAN+rVV10 single point on a slab in our DFT code, with a search for lower electronic states, 2 runs (72 to 77 atoms): 122 to 214 s each on 16 vCPUs (AMD EPYC).", "optB88-vdW single point on a slab in our DFT code, with a search for lower electronic states, 2 runs (72 to 77 atoms): 38 to 115 s each on 16 vCPUs (AMD EPYC, Intel Xeon).", "RPBE single point on a slab in our DFT code, with a search for lower electronic states, 2 runs (72 to 77 atoms): 29 to 51 s each on 16 vCPUs (AMD EPYC).", "searches for saddles and their ends with a learned potential, and not DFT (77 atoms): 19 s on one shared H100.", "rev-vdW-DF2 force constants of an adsorbate by finite differences in our DFT code (77 atoms): 1,131 s on 16 vCPUs (Intel Xeon)."]}